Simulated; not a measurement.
{"formula": "In2S3", "space_group": "I4_1/amd", "property": "spin–orbit splittings at the band edges", "method": {"name": "r²SCAN with spin–orbit coupling", "program": "dft", "known_error": "In our tests on 11 semiconductors with no atom heavier than tellurium, r²SCAN's split-off energies were typically 5% under the measured ones (in Carrier and Wei, arXiv:cond-mat/0403409), while its gaps are usually too narrow, and its spin splittings have had only one test against measurement (Sakano et al., arXiv:1205.3005)."}, "notes": ["The bands, and so the gap, were made self-consistent with spin–orbit coupling, with no atom moved.", "The crystal has an inversion, which with time reversal keeps every level twofold, so no band's spins are split.", "Coordinates of k are in the reciprocal axes of the conventional cell.", "The remaining notes are on the crystal's structure and ground state.", "The gap in r²SCAN is typically 20 to 30% too narrow, by our tests."], "values": {"r²SCAN_gap_without_the_coupling_eV": 1.4, "r²SCAN_gap_with_the_coupling_eV": 1.4, "valence_top_at": "zone-boundary point k = (0.5, 0, 0.5)", "conduction_bottom_at": "Γ", "valence_spin_splitting_meV": 0, "valence_spin_splitting_coefficient_α_eV_Å": 0, "conduction_spin_splitting_meV": 0, "conduction_spin_splitting_coefficient_α_eV_Å": 0}, "measured": ["The measured band gap is about 2.1 eV, at an unstated temperature, taken here to be of the form with space group I4_1/amd (quoted by Ruiz-Fuertes et al., arXiv:0711.3702, 2007).", "A measured gap includes the effects of vibrations and of spin–orbit coupling, which usually narrow it, and an optical one is lower again by the exciton's binding. Where the gap is indirect, a value that isn't said to be direct or indirect may be the lowest direct gap.", "Measured: band gap 2.12 eV (powder, optical characterisation).", "Measured: band gap 2.1 eV (β, indirect).", "Measured: band gap 2.0 eV (β)."], "structure": {"origin_choice": 2, "cell": {"a": 7.678, "c": 32.653}, "sites": [["In", "8c", 0, 0, 0], ["In", "8e", 0, 0.25, 0.2045], ["In", "16h", 0, 0.018, 0.6679], ["S", "16h", 0, 0.0066, 0.7493], ["S", "16h", 0, 0.0118, 0.0778], ["S", "16h", 0, 0.0217, 0.4129]], "relaxed_in": "r²SCAN", "starting_structure": "a measured one from the Crystallography Open Database"}, "ground_state": {"method": "r²SCAN", "program": "dft", "energy_above_hull_meV_per_atom": 0, "magnetic_order": "none"}, "notes_on_the_results": {"notes": ["Without the coupling, neither edge is a threefold level that lies clear of the other bands, so no split-off energy is given."]}, "run_times": {"this_property": ["r²SCAN+SOC single point with band energies (40 atoms, 9 k-points, with a search for the band edges over many further k-points): 31 s on 16 vCPUs (AMD EPYC)."]}}